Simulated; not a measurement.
{"formula": "HoPdIn", "space_group": "P-62m", "property": "surface energy and work function", "of": {"face": "(1 1 -2 0)", "terminations": ["2 Ho, with In at 0.44 Å beneath it as cut", "Ho, with 3 Pd at 0.71 Å beneath it as cut"]}, "method": {"name": "r²SCAN on a slab", "program": "our DFT code", "known_error": "In our r²SCAN tests, work functions were 0.2 eV too low on average and up to 0.7 (37 faces of 16 crystals), and five elements' mean surface energies within 21% of measurement; compounds' are untested."}, "notes": ["The surface stress is rough: in our test on one face of a metal, it went from 0.8 to 1.9 N/m with the mesh and the thickness.", "The slab's two sides differ, so its energy and stress are their means, and any pair of numbers is in the order of the terminations.", "The slab is bare and stoichiometric. A learned potential (PET-OMat) chose its cut and starting positions, from which r²SCAN relaxed it, with its middle held. A reconstruction may have been missed, and no other thickness was tried.", "The remaining notes are on the crystal's structure and ground state.", "Ho is calculated as trivalent, with its 4f electrons held in the core, so their moment and levels are left out. Its PAW file is pslibrary's, regenerated with an added f projector that was set by agreement with VASP."], "caution": "The crystal's structure or ground state is in some doubt; see the notes after the results.", "structure": {"cell": {"a": 7.667, "c": 3.776}, "sites": [["Ho", "3f", 0.4072, 0, 0], ["Pd", "1a", 0, 0, 0], ["Pd", "2d", "1/3", "2/3", 0.5], ["In", "3g", 0.7393, 0, 0.5]], "relaxed_in": "r²SCAN", "starting_structure": "a calculated one from the Materials Project", "slab": {"atoms": 27, "thickness_A": 11.5, "surface_cell": {"a": 3.78, "b": 13.28, "gamma": 90.0}}}, "values": {"mean_surface_energy_J_per_m2": 1.36, "work_function_eV": [3.55, 3.77], "mean_tensile_surface_stress_averaged_over_directions_N_per_m": 0.4, "outer_atoms_move_out_from_slab_middle_A": [{"Ho": -0.26}, {"Ho": -0.25}]}, "ground_state": {"method": "r²SCAN", "program": "our DFT code", "energy_above_hull_meV_per_atom": 0, "magnetic_order_without_4f_moments": "none"}, "notes_on_the_results": {"notes": ["The cut breaks 16.0 Ho–In (3.33 Å), 14.0 Ho–Pd (2.99 to 3.12 Å) and 8.0 Pd–In (2.75 to 2.88 Å) bonds per nm², for the two new faces together.", "Another cut of this face gives 1.32 J/m², as the mean of its two sides.", "The remaining notes are on the crystal's structure and ground state.", "Learned potentials relaxed some other structures of this formula and put them higher, and DFT didn't calculate them, so one may still be lower."]}, "run_times": {"this_property": ["The learned potential PET-OMat, first guess at the structure, which DFT may not use (9 atoms): 8 s on 4 vCPUs (AMD EPYC).", "The learned potential PET-OMat, screening and relaxations of candidate slabs, 3 runs (at most 112 atoms): from 66 s (1 face) to 4.9 min (10 faces) on 16 vCPUs, summing to 7.3 min.", "Our DFT code, r²SCAN relaxation in a fixed cell, 5 runs (cell with vacuum): from 28 s (18 atoms, 50 k-points, 4 steps) to 92 s (36 atoms, 25 k-points, 5 steps) on 16 vCPUs (AMD EPYC), summing to 4.7 min.", "Our DFT code, r²SCAN single point, 6 runs: from 41 s (18 atoms, 120 k-points, cell with vacuum) to 80 s (36 atoms, 49 k-points, cell with vacuum) on 16 vCPUs (AMD EPYC), summing to 6.4 min.", "Our DFT code, r²SCAN single point, 3 runs (9 atoms): from 1.8 min (1,200 k-points) to 2.2 min (1,275 k-points) on 4 vCPUs (AMD EPYC), summing to 6.1 min.", "Together these used 5.3 vCPU-hours.", "These runs were for 5 cuts of its faces together."]}}